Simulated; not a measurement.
{"formula": "Pr3NbO4Cl6", "space_group": "P6_3/m", "property": "electric field gradients and quadrupole couplings", "method": {"name": "r²SCAN", "program": "our DFT code", "known_error": "In our tests on 74 crystals, 83 quadrupole couplings of various elements lay typically 10% from the measured ones, and within 25% four times in five, though small ones can be far off."}, "notes": ["The gradients are for atoms at rest. Vzz is the tensor's principal value of largest size. A coupling is the size of eQVzz/h, for the isotope's tabulated quadrupole moment Q (Stone, IAEA, INDC(NDS)-0833, 2021). A site's number counts its element's sites in the structure's order.", "Any hyperfine field from the 4f moments of Pr is left out.", "The remaining notes are on the crystal's structure and ground state.", "Pr is calculated as trivalent, with its 4f electrons held in the core, so their moment and levels are left out. Its PAW file is pslibrary's, regenerated with an added f projector that was set by agreement with VASP.", "Pr's filled 4f level can really lie above the anions' bands, and narrow the gap greatly.", "The gap in r²SCAN is usually too narrow, unless a real 4f level lies inside it."], "structure": {"cell": {"a": 12.829, "c": 3.978}, "sites": [["Pr", "6h", 0.3966, 0.115, 0.25], ["Nb", "2c", "1/3", "2/3", 0.25], ["O", "2d", "2/3", "1/3", 0.25], ["O", "6h", 0.2012, 0.6925, 0.25], ["Cl", "6h", 0.1018, 0.2479, 0.25], ["Cl", "6h", 0.4445, 0.3734, 0.25]], "relaxed_in": "r²SCAN", "starting_structure": "a calculated one from the Materials Project"}, "values": {"sites": {"Pr": {"Vzz_1e21_V_per_m2": null}, "Nb": {"Vzz_1e21_V_per_m2": -3.79, "asymmetry": 0.0, "isotope": "93Nb", "quadrupole_coupling_size_MHz": 29.3, "highest_NQR_line_MHz": 4.89}, "O1": {"Vzz_1e21_V_per_m2": 0.44, "asymmetry": 0.0, "isotope": "17O", "quadrupole_coupling_size_MHz": 0.272, "highest_NQR_line_MHz": 0.082}, "O2": {"Vzz_1e21_V_per_m2": -2.44, "asymmetry": 0.71, "isotope": "17O", "quadrupole_coupling_size_MHz": 1.51, "highest_NQR_line_MHz": 0.418}, "Cl1": {"Vzz_1e21_V_per_m2": -5.71, "asymmetry": 0.62, "Vzz_axis": "at right angles to c", "isotope": "35Cl", "quadrupole_coupling_size_MHz": 11.3, "highest_NQR_line_MHz": 5.99}, "Cl2": {"Vzz_1e21_V_per_m2": 1.28, "asymmetry": 0.48, "Vzz_axis": "at right angles to c", "isotope": "35Cl", "quadrupole_coupling_size_MHz": 2.52, "highest_NQR_line_MHz": 1.31}}}, "ground_state": {"method": "r²SCAN", "program": "our DFT code", "energy_above_hull_meV_per_atom": 9, "magnetic_order_without_4f_moments": "none"}, "notes_on_the_results": {"notes": ["In 10²¹ V/m², Vzz comes out as −16.6 (asymmetry 0.50) at Pr. That isn't given as a value, since the 4f electrons are frozen as a round shell, which leaves out their own gradient.", "By Löwdin's projections, Cl1's p orbital along the axis of Vzz holds 1.88 electrons, and the two across it 1.79 each on average; Cl2's p orbital along the axis of Vzz holds 1.82 electrons, and the two across it 1.84 each on average. These counts move charge from anions to cations, so they compare only between sites with like neighbours, and to about 0.03 electron. In our tests an imbalance of under 0.2 electron followed the gradient poorly."]}, "run_times": {"this_property": ["Our DFT code, r²SCAN single point with electric field gradients (28 atoms, 90 k-points): 13 s on 16 vCPUs (AMD EPYC).", "Our DFT code, r²SCAN single point (28 atoms, 90 k-points): 21 s on 16 vCPUs (AMD EPYC).", "Together these used 9.1 vCPU-minutes."]}}